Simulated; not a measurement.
{"formula": "Ni2NbGa", "space_group": "Fm-3m", "property": "relaxed structure and ground state", "method": {"name": "PBEsol", "program": "dft", "in_general": "The crystal is relaxed with density functional theory in a plane-wave PAW code, using PBEsol, a GGA functional, with spin. DFT starts from a learned potential's guess (PET-MAD or PET-OMat) where that lies near the starting structure, and from the starting structure too where the guess goes far. A few collinear magnetic orders are tried wherever a moment survives, and the relaxation keeps the starting symmetry unless such an order lowers it. All this is at 0 K, for perfectly ordered crystals, without zero-point energy, spin–orbit coupling, a Hubbard U or long-range dispersion forces."}, "structure": {"cell": {"a": 5.91}, "sites": [["Ni", "8c", 0.25, 0.25, 0.25], ["Nb", "4a", 0, 0, 0], ["Ga", "4b", 0.5, 0.5, 0.5]], "relaxed_in": "PBEsol", "starting_structure": "a calculated one from the Materials Project", "before_relaxation": {"space_group": "Fm-3m", "cell": {"a": 5.947}, "sites": [["Ni", "8c", 0.25, 0.25, 0.25], ["Nb", "4a", 0, 0, 0], ["Ga", "4b", 0.5, 0.5, 0.5]]}}, "values": {"volume_Å3_per_atom": 12.9, "density_g_per_cm3": 9.01, "formation_energy_eV_per_atom": -0.376, "band_gap_eV": 0.0, "magnetic_order": "none"}, "notes_on_the_results": {"notes": ["Relaxed Ni₂NbGa: space group Fm-3m, 4 atoms in the primitive cell, 12.90 Å³ per atom, 9.01 g/cm³", "Neighbours: Ni has 4 Ga at 2.56 Å, 4 Nb at 2.56 Å and 6 Ni at 2.96 Å. Nb has 8 Ni at 2.56 Å and 6 Ga at 2.96 Å. Ga has 8 Ni at 2.56 Å and 6 Nb at 2.96 Å.", "Formation energy: −0.376 eV per atom, from ferromagnetic fcc Ni (space group Fm-3m), bcc Nb (space group Im-3m) and α-Ga (space group Cmce).", "Magnetism: no moments. No lower state came from starting with parallel spins.", "Band gap (PBEsol): none, so it is a metal. The density of states at the Fermi level, averaged over about 0.1 eV, is 0.55 per eV per atom."]}, "run_times": {"this_calculation": ["PBEsol single point, 4 runs (4 atoms): from 4 s to 11 s (both of those: 9×9×9 k-mesh, spin-polarised, light settings) on 4 vCPUs, summing to 34 s.", "PBEsol relaxation, 2 runs (4 atoms): 8 s (16×16×16 k-mesh, 4 steps) and 13 s (9×9×9 k-mesh, 5 steps) on 4 vCPUs.", "PBEsol single point with band energies (4 atoms, 1,024 k-points, bands at 145 k-points): 14 s on 4 vCPUs (Intel Xeon).", "Together these used 4.6 vCPU-minutes."]}}